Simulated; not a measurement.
{"formula": "BaPd2InGe", "space_group": "P4/nmm", "property": "Bader charges", "method": {"name": "r²SCAN, with Bader's analysis of the density", "program": "our DFT code", "known_error": "In our tests on over 100 crystals, our DFT code's and VASP's mean charges of an element differed by 0.01 e in the median, and by about 0.3 e at most, in perchlorates, where our DFT code's match a calculation with all the electrons."}, "notes": ["Sites are numbered by element in the order of the structure's list, and are given only where an element's atoms differ by 0.05 e or more.", "A Bader charge is not an oxidation state: in a salt it's usually smaller, and in an alloy it also counts how the atoms share the space.", "Our own script averages the atoms' charges, and gives any maximum of the density on a bond between two like atoms of a non-metal or metalloid to those atoms.", "Electrons between the atoms, as in an electride, count as an atom's unless the density has a maximum there."], "values": {"mean_charges_e": {"Ba": 1.28, "Pd": -0.72, "In": 0.21, "Ge": -0.04}, "charges_of_unlike_sites_e": {"Pd1": -0.55, "Pd2": -0.89}, "mean_basin_volumes_Å3": {"Ba": 25.2, "Pd": 22.8, "In": 22.8, "Ge": 19.3}}, "structure": {"origin_choice": 2, "cell": {"a": 4.549, "c": 10.927}, "sites": [["Ba", "2c", 0.25, 0.25, 0.2357], ["Pd", "2a", 0.75, 0.25, 0], ["Pd", "2c", 0.25, 0.25, 0.6515], ["In", "2b", 0.75, 0.25, 0.5], ["Ge", "2c", 0.25, 0.25, 0.8917]], "relaxed_in": "r²SCAN", "starting_structure": "a calculated one from the Open Quantum Materials Database"}, "ground_state": {"method": "r²SCAN", "program": "our DFT code", "energy_above_hull_meV_per_atom": 24, "magnetic_order": "none"}, "run_times": {"this_property": ["Our DFT code, r²SCAN single point with Bader charges (10 atoms, 384 k-points): 32 s on 4 vCPUs (AMD EPYC)."]}}